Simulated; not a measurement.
{"formula": "LiTlPb2Cl6", "space_group": "R3", "property": "refractive index and optical absorption", "method": {"name": "r²SCAN+rVV10 by independent particles, moved to HSE06's gap, without excitons, local fields, phonons or spin–orbit coupling", "program": "dft", "known_error": "In our tests on 54 crystals with direct gaps over 1.2 eV, it missed the refractive index measured below the gap by 3% on average, while Abbe numbers were about a quarter too high, and absorption near the edge was often only half the measured."}, "notes": ["If p, d or f levels of Tl and Pb form a band edge, spin–orbit coupling mixes them, which can shrink the spread between polarisations.", "The onsets share the error of HSE06's gap. In our tests on 56 compounds of Tl, Pb or Bi, HSE06 without spin–orbit coupling missed the measured gap by 0.5 eV on average, and was usually too wide.", "If this is a halide perovskite, its gap with the coupling is far too narrow: in our tests by 0.5 eV with germanium, and in static cubic cells by 1.1 to 2.1 with tin and 1.5 with lead.", "The remaining notes are on the crystal's structure and ground state.", "Without spin–orbit coupling, the gap in r²SCAN+rVV10 of a halide of Tl or Pb is typically about 10% too narrow.", "With spin–orbit coupling a gap in r²SCAN+rVV10 is usually too narrow, so it needn't be nearer the real one than the gap without."], "caution": "Some of these results are doubtful; see the notes after them.", "values": {"refractive_index_at_long_wavelengths": 1.99, "electronic_permittivity": 3.98, "refractive_index_at_589_nm": 2.07, "refractive_index_at_589_nm_by_polarisation": {"across c": 2.07, "along c": 2.05}, "birefringence_at_long_wavelengths": 0.024, "birefringence_at_589_nm": 0.025, "abbe_number": 19, "onset_of_direct_absorption_at_1_per_μm_eV": 4.13, "onset_above_band_gap_eV": 0.02, "onset_of_direct_absorption_at_10_per_μm_eV": 4.53, "direct_absorption_at_589_nm_per_μm": 0, "efficiency_of_an_ideal_solar_cell_0.5_μm_thick_by_direct_absorption_percent": 0.0}, "structure": {"cell": {"a": 7.248, "c": 19.211}, "sites": [["Li", "3a", 0, 0, 0], ["Tl", "3a", 0, 0, 0.4809], ["Pb", "3a", 0, 0, 0.1998], ["Pb", "3a", 0, 0, 0.6842], ["Cl", "9b", 0.0342, 0.3479, 0.5983], ["Cl", "9b", 0.0779, 0.7072, 0.7586]], "relaxed_in": "r²SCAN+rVV10", "starting_structure": "a calculated one from the Alexandria database"}, "ground_state": {"method": "r²SCAN+rVV10", "program": "dft", "energy_above_hull_meV_per_atom": 90, "magnetic_order": "none"}, "notes_on_the_results": {"notes": ["Every transition is moved up by 0.49 eV, which makes the least direct gap 4.12 eV, as in HSE06. That is also its band gap.", "The transition across r²SCAN+rVV10's least direct gap, at Γ, is allowed: its Kane energy 2|p|²/m is 1.42 eV, as a mean over polarisations (0.00 across c and 4.2 along c).", "Some polarisation reaches 1 per μm at 4.12 eV, and at 4.20 eV all of them do, a spread of 0.08 eV. By axis, it is first reached at 4.20 eV across c and 4.12 eV along c.", "Up to 11 eV, the mean ε₂, smoothed by 0.1 eV, has peaks of 4.1 at 4.9 eV and 7.1 at 6.0 eV.", "Spin–orbit coupling, which is left out, narrows the least direct gap by 0.87 eV, and may move the onsets by as much. A solar cell's efficiency could be far from this one."]}, "run_times": {"this_property": ["HSE06 single point with band energies (10 atoms, 25 k-points, bands at 4 k-points): 33 s on 16 vCPUs (Intel Xeon).", "r²SCAN+rVV10 single point with independent-particle optics (10 atoms, 4×4×4 k-mesh, 95 bands, k·p interpolation between the k-points): 48 s on 4 vCPUs (Intel Xeon).", "r²SCAN+rVV10 single point with independent-particle optics (10 atoms, 4×4×4 k-mesh, 1 k-point for the optics, 26 empty bands): 63 s on 4 vCPUs (Intel Xeon).", "Together these used 16 vCPU-minutes."]}}